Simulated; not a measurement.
{"material": "amorphous SiO₂/largely crystalline HfO₂ with an oxide layer of 75% Pb and 25% Sm", "family": "dipole layers between amorphous silica and largely crystalline hafnia", "design": {"dopant": "Pb", "codopant": "Sm", "share": 25}, "added_cations_1e14_per_cm2": {"Pb": 5.44, "Sm": 1.81}, "method": "Learned potentials made this structure. NEP89 quenched the two films, and PET-MAD relaxed them, and then, with every mass set to 25 u, melted the middle of the stack at 5000 K, held it at 3200 K for 4.5 ps, cooled it to 1400 K in 9 ps and then to 100 K, and relaxed it. r²SCAN in our DFT code at 500 eV (PAW, Γ point, dipole correction) then relaxed it for up to 12 steps, towards 0.12 eV/Å. Atoms tagged 0 stayed where the potentials put them, and those tagged 2 moved as one body. The undoped stacks' and crystalline oxides' values were calculated beforehand in our DFT code, with the same PAW files. A threshold shift is the vacuum step of a blank, which is the same stack with a layer of HfO₂, less this stack's. The learned potential is poor for open 4f shells, so it melted Y in place of Sm, and only the DFT relaxation tells the two apart. There Sm is trivalent, with its 4f electrons held in the core, so their levels are left out of the gap.", "check_against_measurements": "This method missed its check: for six elements, differences between mean shifts were 0.32 V off, where 0.25 was allowed and predicting no change gives 0.44. That supports a large change's direction, and not its size. The other quantities are unchecked. No measured shift was compared for Pb. No measured shift was compared for Sm.", "limits": "There is no silicon channel, gate metal or fixed charge, and the layer was put at the interface by hand. The potentials have no explicit long-range electrostatics. PET-MAD's energies favour large dipoles more than r²SCAN's do, so it probably exaggerates differences between layers. The slab's free faces can set its gap. The melt's height is fixed by an assumed volume for each oxide, which the added thickness mostly repeats.", "note": "This is one small glass. Its step scatters from glass to glass by 0.6 to 1.2 V, depending on the layer, so only the mean of many is a prediction. A state's shares are as our DFT code divides it among the atoms, and another division would give other shares.", "caution": "Some of these results are doubtful; see the notes after them.", "zero_of_the_shifts": "The blank only adds HfO₂ to HfO₂, which should shift nothing, yet its vacuum step lies 0.26 ± 0.05 V from that of the stack with no layer, for an unknown cause. So the zero of these shifts is unsure by about that much, and those from the blank were mostly more negative than the measured ones.", "threshold_shift_of_all_cells_V": {"mean": -0.701, "standard_error": 0.072, "cells": 126, "mean_from_the_stack_with_no_layer": -0.436}, "r2SCAN": {"vacuum_step_hafnia_less_silica_eV": -0.472, "slab_gap_eV": 3.409, "highest_filled_state_shares": {"Si": 0.0, "O": 0.78, "Hf": 0.05, "Pb": 0.15, "Sm": 0.01}, "lowest_empty_state_shares": {"Si": 0.02, "O": 0.46, "Hf": 0.07, "Pb": 0.45, "Sm": 0.0}, "threshold_shift_V": -1.129, "largest_force_left_eV_per_angstrom": 0.104, "dopants": {"Pb": {"effective_coordination_number": 2.83, "oxygen_bond_angstrom": 2.319, "share_of_its_oxygens_on_Si": 0.62, "share_of_its_oxygens_on_Hf": 0.56}, "Sm": {"effective_coordination_number": 5.5, "oxygen_bond_angstrom": 2.309, "share_of_its_oxygens_on_Si": 0.0, "share_of_its_oxygens_on_Hf": 1.0}}, "Si_O_Si_bridges": 42, "oxygens_on_one_Si": 12, "O_O_bonds": 0}, "structure_from_the_learned_potentials": {"cell_angstrom": [10.5, 10.5, 30.0], "elements": "Si Si Si Si O Si O O O O O O O O Si O Si O O O O Si Si O Si O Si Si O Si O Si O O Si O O Si Si O Si O O O Si O Si O O O O O O O O Si O O O Si O O O O O O Si O O O Si O O O O Hf Hf Hf O O Hf O Hf O Hf O O Hf O O Hf Hf O O Hf Hf O O Hf Hf O O O O Hf O O Hf O Hf O O Hf O O O O O O O Hf O O O O Hf Hf O O O O O Hf Hf O O O O O O O O Hf Hf O O Pb O O O O Pb Pb Pb O Sm Pb Sm O Pb O", "tags": "10110101010010101001100110010000001010010001110011011111001011010101111012222222211112211112212111111122111221212121221211121121221112221212222211111111111111111", "positions_angstrom": [[5.295, 10.196, 12.085], [0.029, 0.477, 6.46], [4.09, 2.38, 12.196], [2.007, 2.335, 10.131], [0.359, 4.674, 5.821], [9.924, 3.503, 10.972], [9.82, 3.483, 7.843], [2.927, 6.825, 13.065], [0.684, 6.24, 8.031], [6.818, 10.484, 11.711], [0.181, 1.954, 5.809], [3.672, 9.9, 8.113], [7.535, 7.903, 11.654], [10.15, 7.222, 5.832], [4.334, 3.915, 9.742], [7.643, 7.976, 5.91], [10.35, 6.025, 9.414], [6.54, 6.491, 7.708], [8.519, 3.264, 5.54], [4.42, 10.033, 10.716], [1.226, 8.656, 12.302], [5.299, 6.483, 8.72], [2.772, 0.63, 7.511], [3.915, 3.407, 13.402], [8.007, 9.425, 11.412], [7.267, 3.893, 7.763], [9.726, 9.904, 8.981], [1.158, 8.48, 10.67], [4.418, 3.445, 8.212], [9.18, 8.419, 6.337], [9.658, 9.838, 5.661], [4.358, 3.107, 6.642], [4.987, 6.878, 5.63], [2.139, 1.494, 8.739], [8.989, 3.304, 16.442], [1.559, 10.446, 6.669], [5.152, 9.018, 13.171], [0.732, 6.16, 6.401], [6.57, 6.749, 6.12], [5.144, 7.958, 9.377], [3.713, 6.039, 6.292], [9.44, 8.628, 7.956], [3.912, 6.239, 7.896], [4.96, 3.0, 10.926], [3.95, 9.066, 9.516], [0.097, 7.327, 10.318], [8.556, 4.02, 8.718], [9.779, 0.637, 7.905], [4.824, 1.07, 12.838], [2.239, 5.949, 18.267], [2.232, 6.563, 5.899], [0.456, 2.305, 10.606], [5.205, 5.323, 9.872], [9.216, 9.664, 12.456], [8.547, 3.248, 10.125], [2.141, 8.103, 13.651], [7.074, 5.351, 5.47], [8.817, 5.601, 9.041], [9.549, 3.565, 12.525], [9.993, 3.36, 6.232], [0.231, 4.813, 10.44], [2.755, 1.746, 11.458], [3.708, 4.437, 5.944], [0.558, 9.809, 9.921], [3.584, 1.677, 6.553], [10.263, 3.592, 17.412], [7.146, 3.866, 6.138], [2.709, 3.819, 9.973], [2.621, 8.268, 10.016], [8.445, 9.911, 9.923], [8.964, 4.742, 13.577], [5.812, 2.971, 5.908], [7.914, 8.037, 19.786], [0.703, 6.672, 24.478], [7.706, 6.671, 24.47], [4.206, 0.053, 23.0], [5.955, 2.717, 24.1], [7.705, 0.054, 23.002], [5.955, 4.188, 22.708], [9.458, 6.716, 22.515], [9.454, 2.717, 24.107], [6.008, 0.28, 18.585], [2.151, 7.677, 17.004], [4.132, 3.631, 16.779], [1.11, 9.732, 19.209], [5.956, 6.715, 22.515], [9.456, 4.188, 22.716], [10.384, 0.458, 16.538], [0.546, 8.112, 20.298], [4.803, 2.878, 19.631], [9.382, 6.931, 20.432], [7.706, 5.302, 22.997], [7.701, 3.865, 24.528], [0.783, 5.573, 20.775], [0.706, 5.304, 23.003], [7.65, 4.517, 19.028], [0.288, 2.94, 20.225], [0.704, 9.113, 17.266], [4.622, 9.597, 15.122], [2.988, 1.895, 17.053], [10.108, 9.939, 14.91], [9.944, 0.454, 18.638], [2.452, 1.468, 22.518], [2.454, 9.441, 22.716], [9.414, 1.458, 20.367], [0.744, 0.368, 20.882], [2.616, 8.435, 18.812], [0.703, 0.055, 23.003], [5.957, 1.465, 22.517], [4.15, 4.503, 18.714], [2.452, 6.719, 22.519], [9.39, 5.604, 18.867], [4.205, 5.303, 22.999], [7.724, 5.553, 20.877], [4.207, 6.67, 24.473], [10.007, 5.979, 13.451], [9.454, 9.439, 22.711], [4.206, 3.862, 24.526], [4.12, 8.03, 20.817], [5.956, 9.437, 22.711], [5.98, 1.265, 20.242], [7.752, 0.332, 20.901], [2.391, 3.345, 18.649], [0.705, 1.422, 24.478], [4.299, 0.966, 15.862], [0.676, 4.442, 18.993], [2.455, 2.716, 24.103], [5.925, 5.531, 18.726], [7.704, 9.113, 24.528], [0.702, 9.114, 24.528], [9.229, 3.996, 15.003], [7.795, 2.704, 19.837], [2.531, 7.036, 20.381], [2.454, 7.967, 24.104], [4.206, 9.112, 24.527], [0.705, 3.865, 24.53], [2.432, 0.7, 18.568], [7.705, 1.422, 24.477], [3.842, 5.402, 20.552], [4.204, 1.42, 24.472], [2.455, 4.189, 22.714], [9.455, 1.468, 22.521], [5.956, 7.965, 24.1], [9.454, 7.966, 24.101], [8.839, 1.696, 16.248], [6.477, 9.326, 15.66], [5.533, 2.965, 15.086], [2.692, 9.527, 14.146], [4.245, 0.509, 20.917], [7.639, 3.909, 17.11], [1.384, 7.412, 14.997], [1.642, 5.209, 14.004], [0.533, 0.419, 13.133], [8.829, 8.16, 14.162], [3.851, 8.174, 16.268], [2.608, 1.926, 20.408], [5.92, 6.536, 12.378], [5.966, 7.176, 20.372], [7.425, 5.144, 13.389], [7.503, 9.656, 17.599], [1.39, 1.588, 15.989]]}, "structure_after_r2SCAN": {"cell_angstrom": [10.5, 10.5, 30.0], "elements": "Si Si Si Si O Si O O O O O O O O Si O Si O O O O Si Si O Si O Si Si O Si O Si O O Si O O Si Si O Si O O O Si O Si O O O O O O O O Si O O O Si O O O O O O Si O O O Si O O O O Hf Hf Hf O O Hf O Hf O Hf O O Hf O O Hf Hf O O Hf Hf O O Hf Hf O O O O Hf O O Hf O Hf O O Hf O O O O O O O Hf O O O O Hf Hf O O O O O Hf Hf O O O O O O O O Hf Hf O O Pb O O O O Pb Pb Pb O Sm Pb Sm O Pb O", "tags": "10110101010010101001100110010000001010010001110011011111001011010101111012222222211112211112212111111122111221212121221211121121221112221212222211111111111111111", "positions_angstrom": [[5.289, 10.21, 12.05], [0.029, 0.477, 6.46], [4.116, 2.386, 12.186], [2.029, 2.344, 10.128], [0.359, 4.674, 5.821], [9.951, 3.516, 10.951], [9.82, 3.483, 7.843], [2.968, 6.917, 13.04], [0.684, 6.24, 8.031], [6.788, 10.543, 11.625], [0.181, 1.954, 5.809], [3.672, 9.9, 8.113], [7.498, 7.956, 11.544], [10.15, 7.222, 5.832], [4.354, 3.91, 9.742], [7.643, 7.976, 5.91], [10.347, 6.034, 9.408], [6.54, 6.491, 7.708], [8.519, 3.264, 5.54], [4.374, 10.031, 10.712], [1.23, 8.706, 12.268], [5.299, 6.483, 8.72], [2.772, 0.63, 7.511], [3.968, 3.451, 13.357], [7.98, 9.475, 11.371], [7.267, 3.893, 7.763], [9.726, 9.904, 8.981], [1.154, 8.485, 10.653], [4.418, 3.445, 8.212], [9.18, 8.419, 6.337], [9.658, 9.838, 5.661], [4.358, 3.107, 6.642], [4.987, 6.878, 5.63], [2.139, 1.494, 8.739], [9.031, 3.529, 16.338], [1.559, 10.446, 6.669], [5.205, 9.036, 13.141], [0.732, 6.16, 6.401], [6.57, 6.749, 6.12], [5.134, 7.961, 9.367], [3.713, 6.039, 6.292], [9.44, 8.628, 7.956], [3.912, 6.239, 7.896], [4.986, 2.963, 10.893], [3.933, 9.058, 9.508], [0.086, 7.337, 10.311], [8.556, 4.02, 8.718], [9.779, 0.637, 7.905], [4.822, 1.067, 12.838], [2.221, 6.205, 18.104], [2.232, 6.563, 5.899], [0.476, 2.312, 10.594], [5.217, 5.318, 9.864], [9.174, 9.727, 12.43], [8.564, 3.25, 10.124], [2.185, 8.208, 13.598], [7.074, 5.351, 5.47], [8.817, 5.601, 9.041], [9.604, 3.619, 12.503], [9.993, 3.36, 6.232], [0.26, 4.81, 10.394], [2.771, 1.76, 11.457], [3.708, 4.437, 5.944], [0.56, 9.814, 9.904], [3.584, 1.677, 6.553], [10.326, 3.811, 17.274], [7.146, 3.866, 6.138], [2.729, 3.831, 9.977], [2.604, 8.248, 9.979], [8.44, 9.968, 9.895], [9.055, 4.894, 13.459], [5.812, 2.971, 5.908], [8.026, 8.309, 19.594], [0.717, 6.943, 24.363], [7.72, 6.943, 24.356], [4.22, 0.324, 22.885], [5.969, 2.989, 23.986], [7.719, 0.326, 22.887], [5.969, 4.459, 22.593], [9.472, 6.988, 22.4], [9.468, 2.988, 23.992], [6.061, 0.458, 18.5], [2.178, 7.922, 16.916], [4.19, 3.857, 16.608], [1.107, 9.986, 19.093], [5.97, 6.987, 22.4], [9.47, 4.46, 22.602], [10.424, 0.712, 16.437], [0.567, 8.369, 20.197], [4.859, 3.146, 19.444], [9.426, 7.16, 20.311], [7.72, 5.574, 22.883], [7.715, 4.136, 24.413], [0.794, 5.832, 20.644], [0.72, 5.576, 22.888], [7.659, 4.769, 18.92], [0.289, 3.209, 20.053], [0.717, 9.355, 17.156], [4.69, 9.77, 15.058], [2.991, 2.148, 16.878], [10.066, 10.142, 14.857], [9.942, 0.709, 18.521], [2.466, 1.74, 22.403], [2.468, 9.712, 22.602], [9.43, 1.72, 20.259], [0.754, 0.632, 20.758], [2.63, 8.704, 18.714], [0.717, 0.326, 22.889], [5.971, 1.736, 22.403], [4.186, 4.764, 18.538], [2.466, 6.99, 22.405], [9.406, 5.831, 18.732], [4.219, 5.575, 22.884], [7.745, 5.829, 20.749], [4.221, 6.941, 24.358], [10.132, 6.09, 13.28], [9.468, 9.711, 22.597], [4.22, 4.134, 24.411], [4.074, 8.326, 20.776], [5.97, 9.708, 22.596], [6.02, 1.52, 20.113], [7.775, 0.588, 20.788], [2.419, 3.623, 18.433], [0.719, 1.694, 24.364], [4.341, 1.144, 15.8], [0.698, 4.711, 18.835], [2.469, 2.988, 23.989], [5.957, 5.777, 18.556], [7.718, 9.385, 24.413], [0.716, 9.386, 24.414], [9.299, 4.257, 14.93], [7.808, 2.954, 19.725], [2.533, 7.306, 20.284], [2.468, 8.239, 23.99], [4.22, 9.383, 24.412], [0.719, 4.136, 24.416], [2.393, 0.962, 18.371], [7.719, 1.693, 24.362], [3.853, 5.681, 20.364], [4.218, 1.692, 24.358], [2.469, 4.461, 22.6], [9.469, 1.739, 22.406], [5.97, 8.237, 23.986], [9.468, 8.237, 23.986], [8.867, 1.927, 16.124], [6.554, 9.519, 15.543], [5.619, 3.098, 15.026], [2.747, 9.642, 14.049], [4.293, 0.774, 20.792], [7.69, 4.133, 17.014], [1.405, 7.568, 14.944], [1.676, 5.331, 13.997], [0.554, 0.502, 13.056], [8.831, 8.334, 14.2], [3.915, 8.378, 16.223], [2.633, 2.227, 20.273], [5.931, 6.619, 12.357], [5.968, 7.507, 20.203], [7.526, 5.287, 13.234], [7.602, 9.884, 17.522], [1.418, 1.809, 15.785]]}, "notes_on_the_results": {"known_limit": "Where our DFT code holds a lanthanide's 4f shell in the core, it uses pslibrary's PAW files with an added f projector. That projector was set by agreement with VASP, so a repeat in VASP isn't wholly independent. "}, "run_times": ["melt and quench of 2 cells with the learned potential PET-MAD, 64 runs (161 atoms): 2,015 to 6,331 s each on 4 vCPUs (AMD EPYC, Intel Xeon).", "r²SCAN relaxation in our DFT code, 127 runs (161 atoms): 126 to 974 s each on 16 vCPUs (AMD EPYC, Intel Xeon).", "HSE06 single point in our DFT code, 4 runs (161 atoms): 677 to 1,255 s each on 16 vCPUs (AMD EPYC, Intel Xeon)."]}